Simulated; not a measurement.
{"formula": "Cu3ZnNi4O12", "space_group": "Im-3", "property": "electric field gradients and quadrupole couplings", "method": {"name": "r²SCAN+U (U = 3 eV on Cu and 2.4 eV on Ni)", "program": "our DFT code", "known_error": "In our tests on 74 crystals, none a known magnet or with a U, 83 quadrupole couplings lay typically 10% from the measured ones, but small ones can be far off, and in four salts with nearly degenerate d orbitals Fe's Mössbauer splittings were mostly 1.6 to 3 times too large."}, "notes": ["The gradients are for atoms at rest. Vzz is the tensor's principal value of largest size. A coupling is the size of eQVzz/h, for the isotope's tabulated quadrupole moment Q (Stone, IAEA, INDC(NDS)-0833, 2021).", "The gradient at Ni is less sure than the known error says. In our repeats of gradients over 0.3 × 10²¹ V/m² that passed our other checks, our DFT code's and VASP's sizes differed by over a quarter at 17 of 48 sites of Ni and 12 of 44 of Ir, against 4% of all others.", "The gradients are those of the magnetic state, whose order, uneven filling of the orbitals or slight distortion can give a site a gradient or an asymmetry that the structure's symmetry forbids. Where it makes a site's atoms differ, the largest is given. An NQR line leaves out the hyperfine field of that order, which would split it.", "The remaining notes are on the crystal's structure and ground state.", "r²SCAN+U can choose the wrong magnetic order, or give one to a crystal that really has none."], "caution": "Some of these results are doubtful; see the notes after them.", "structure": {"cell": {"a": 7.114}, "sites": [["Cu", "6b", 0, 0.5, 0.5], ["Zn", "2a", 0, 0, 0], ["Ni", "8c", 0.25, 0.25, 0.25], ["O", "24g", 0, 0.1726, 0.3061]], "relaxed_in": "r²SCAN+U (U = 3 eV on Cu and 2.4 eV on Ni)", "starting_structure": "a calculated one from the Alexandria database"}, "values": {"sites": {"Cu": {"Vzz_1e21_V_per_m2": -11.8, "asymmetry": 0.24, "Vzz_axis": "along ⟨100⟩", "isotope": "63Cu", "quadrupole_coupling_size_MHz": 62.7, "highest_NQR_line_MHz": 31.6}, "Zn": {"Vzz_1e21_V_per_m2": 0.0}, "Ni": {"Vzz_1e21_V_per_m2": -1.7, "asymmetry": 0.0, "isotope": "61Ni", "quadrupole_coupling_size_MHz": 6.65, "highest_NQR_line_MHz": 3.33}, "O": {"Vzz_1e21_V_per_m2": -14.3, "asymmetry": 0.18, "isotope": "17O", "quadrupole_coupling_size_MHz": 8.86, "highest_NQR_line_MHz": 2.64}}}, "ground_state": {"method": "r²SCAN+U", "program": "our DFT code", "energy_above_hull_meV_per_atom": 156, "magnetic_order": "ferromagnetic"}, "notes_on_the_results": {"notes": ["By Löwdin's projections, Cu's d orbitals hold 9.19 electrons, and dxy + dx²−y² − (dxz + dyz)/2 − dz² is −0.68, with z along the axis of Vzz. These counts move charge from anions to cations, so they compare only between sites with like neighbours, and to about 0.03 electron. A positive imbalance makes Vzz more positive, but uneven p orbitals, which aren't counted, often outweigh it.", "At Ni and O, a coarser mesh of k-points may change the gradient by up to a quarter, or by 0.04 × 10²¹ V/m² where it is small.", "The remaining notes are on the crystal's structure and ground state.", "The electrons with a U may settle in several states, and this is the lowest that a search found in this cell.", "The crystal comes out as a metal with its U, which suits insulators: a U favours moments, and an order of charges or orbitals that would open a gap can be missed."]}, "run_times": {"this_property": ["Our DFT code, r²SCAN+U single point with electric field gradients, 2 runs (20 atoms, spin-polarised): 16 s (8×8×8 k-mesh) and 60 s (11×11×11 k-mesh) on 16 vCPUs.", "Our DFT code, r²SCAN+U single point (20 atoms, 8×8×8 k-mesh, spin-polarised): 40 s on 16 vCPUs (Intel Xeon).", "Together these used 31 vCPU-minutes."]}}